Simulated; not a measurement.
{"what": "The least recoil energy that knocks NH₄ off a surface, as in sputtering and in the ion step of plasma atomic layer etching", "surface": "β-Si₃N₄(0001) with 6.0 NH₂ and 6.0 NH per nm², then modified (added HCl: 4 in the cell, or 2.7 per nm²)", "kick": "It's given to the group NH₄, led by its N, along the outward normal. All its atoms get the same velocity, whereas a real collision usually hits one. Of a recoil of the N alone, only 78% would be the motion of the group as a whole, so its threshold could be quite different.", "series": "Other records change the material, its ending, the modifier, its coverage, the kicked atoms or the angle.", "method": "Born–Oppenheimer molecular dynamics in plane-wave PAW DFT, with r²SCAN in VASP, a cutoff of 400 eV and no dipole correction. It has Γ alone, Gaussian smearing of 0.08 eV, whose free energy it follows, and the PAW files Cl, H, N and Si.", "search": "The kicked atoms are given one common velocity, and the rest start still, at 0 K. Velocity Verlet moves them on VASP's forces, with no thermostat and a time step that keeps each move under about 0.1 Å. As bonds stretch, the electrons are solved again from spin-polarised starts, and a lower state is taken. A trial near the threshold then goes back to about where that state became the lower. The energy that it still gains is added to the outward motion of the kicked atoms and their ligands. A trial ends once the leading atom has turned back, or has come clear, with whatever it carries, by 2.5 Å more than the covalent radii's sum and at least 4 Å, or by 0.8 Å less once it's over the whole slab and pulled by under 0.2 eV/Å. One that does neither in 1.6 ps or 700 steps, or that nears the slab's next image, counts as not leaving. One that is clear counts as leaving if it has energy to spare. That is its kinetic energy along the normal, less the binding that remains and the numerical drift of the total energy, of which a hot molecule, or one with atoms that weren't kicked, is charged only its rise's share. The binding comes from the slab and the fragment calculated apart, each neutral and as it stands. Kicks are tried until one that takes it off and one that doesn't lie within 6%. That assumes that a stronger kick never does less, which can fail where the atom runs into others or can take them with it. Where that seemed likely, a weaker kick was tried too.", "limits": "This is one site and one direction, and counts only the first flight. What leaves is taken to be neutral, and the electrons stay in their lowest state that was found. Their total spin is free to change, which a real flight may be too quick for, and would then cost more. There are no vibrations, which would spread the threshold, and no spin–orbit coupling, which would lower it for a heavy open-shell atom. It isn't the ion energy at which sputtering begins, since an ion passes on only part of its energy, and that has to be turned outwards.", "check_against_measurements": "Three thresholds in r²SCAN were checked against electron-beam damage. A threshold's largest part is the energy to free an atom, which was checked by 24 elements' cohesive energies, without zero-point or spin–orbit terms. In r²SCAN those are a mean of 0.36 eV (6%) off, and the differences between elements 0.51 eV (25%), of which 94% have the right sign. The three thresholds meet the marks that were set beforehand, and those differences miss theirs, of 20%. Neither check has a surface of this sort, so it's unchecked.", "slab": "Cl₄H₄₉N₆₉Si₄₅, over 150 Å². The slab was cut from the bulk crystal, with five atomic planes. Its lowest layers are held at the bulk's places, and their cut bonds are capped with H. Its top was annealed with the learned potential PET-MAD-S 1.6, and r²SCAN+rVV10 then chose among several forms. Of the surface before its modification: The crystal's own narrow channels run straight through the slab, to its held back. The modified layer is the lowest, in r²SCAN+rVV10 in our DFT code, of those that learned potentials proposed after 6,418 trial structures. A plasma leaves a layer that is less ordered, and often thicker. Its lattice is r²SCAN+rVV10's, from our DFT code. Its free atoms were relaxed in r²SCAN in VASP, to a largest force of 0.03 eV/Å.", "threshold_in_r²SCAN": {"eV": 5.81, "between_eV": [5.65, 5.961], "found": "where the spare energy vanishes, by interpolation", "the_N_leaves_just_above_it_as": "NH₄", "ratio_to_the_frozen_removal_energy": 1.02}, "the_kicked_atoms": {"about": "In r²SCAN, before the kick. Bonds are judged by distance, up to 1.25 times the covalent radii's sum, but none is counted between a compound's cations, and only one for an H on a non-metal. Bader's charges scatter by about 0.1 e between like atoms.", "kicked_mass_Da": 18.0, "depth_of_the_N_under_the_highest_atom_Å": 1.01, "bonds_to_the_rest_Å": "none", "bonds_within_the_group_Å": {"N–H": [1.02, 1.05, 1.05, 1.06]}, "nearest_contact": "H–Cl, at 2.02 Å. With no bond by that rule, it may still be held by its charge or by hydrogen bonds.", "Bader_charges_e": {"the_kicked_N": -1.34, "the_whole_group": 0.77}, "the_slab's_gap_on_these_k_points_eV": 4.8}, "frozen_removal_energy": {"about": "The energy to take the kicked atoms far away with every atom frozen, theirs and the slab's, as single points on the r²SCAN structure. The slab and the free atoms are each neutral, and each the lowest that a few starting spins led to. The other methods start from r²SCAN's electronic states, and only rVV10 has long-range dispersion. Nothing relaxes, so it's more than a desorption energy.", "eV": {"r²SCAN": 5.71, "r²SCAN+rVV10": 5.82, "PBEsol": 5.5, "RPBE": 4.99, "HSE06": 6.17}, "the_methods": "agree that it costs energy", "spread_eV": 1.18, "spread_%_of_r²SCAN's": 20.7, "moments_in_r²SCAN_μB": {"free NH₄": 1, "the slab that is left": 0.65}, "note": "A level of the slab's is partly filled, by the smearing or at only some k-points, so its moment isn't an isolated vacancy's."}, "trials_in_r²SCAN": [{"kick_eV": 2.825, "outcome": "the N turned back", "after_fs": 133, "steps_calculated": 89, "highest_rise_of_the_group's_centre_Å": 3.03, "drift_of_the_total_energy_%_of_the_kick": 5.0}, {"kick_eV": 5.65, "outcome": "NH₄ comes clear, but would fall back", "after_fs": 41, "steps_calculated": 32, "highest_rise_of_the_group's_centre_Å": 2.78, "kinetic_energy_along_the_normal_eV": 3.08, "binding_that_remains_eV": 3.11, "spare_eV": -0.16, "drift_of_the_total_energy_%_of_the_kick": 2.2}, {"kick_eV": 5.961, "outcome": "NH₄ leaves", "after_fs": 40, "steps_calculated": 32, "highest_rise_of_the_group's_centre_Å": 2.79, "kinetic_energy_along_the_normal_eV": 3.38, "binding_that_remains_eV": 3.11, "spare_eV": 0.15, "drift_of_the_total_energy_%_of_the_kick": 1.9}, {"kick_eV": 8.298, "outcome": "NH₄ leaves", "after_fs": 31, "steps_calculated": 31, "highest_rise_of_the_group's_centre_Å": 2.7, "kinetic_energy_along_the_normal_eV": 5.79, "binding_that_remains_eV": 3.15, "spare_eV": 2.53, "drift_of_the_total_energy_%_of_the_kick": 1.4}], "the_slowest_flight_that_left": {"about": "In r²SCAN, after the kick of 5.961 eV. The rise, the kinetic energy and the pull are along the normal, for the centre of mass of the kicked atoms with any ligands that hung on them, less any that have broken away. Their moment is that within the PAW spheres, which hold only part of it.", "columns": ["fs", "rise_Å", "kinetic_energy_eV", "the_cell's_potential_energy_eV", "pull_back_eV_per_Å", "moment_μB"], "rows": [[6.75, 0.54, 5.72, 0.26, 0.85, 0.0], [13.7, 1.07, 5.15, 0.86, 1.21, 0.0], [20.83, 1.58, 4.55, 1.47, 1.19, 0.0], [28.29, 2.08, 4.01, 2.0, 0.99, 0.0], [35.23, 2.53, 3.6, 2.41, 0.89, 0.0]], "hardest_pull_eV_per_Å": 1.25, "at_a_rise_of_Å": 1.24, "as_NH₄_comes_clear": {"angle_from_the_normal_deg": 1, "kinetic_energy_of_its_sideways_motion_eV": 0.0, "kinetic_energy_of_its_rotation_and_vibration_eV": 0.0, "kinetic_energy_of_the_slab_eV": 0.07, "largest_move_of_an_atom_of_the_slab_Å": 0.09}}, "tests_of_the_method": {"The frozen removal energy in r²SCAN on a shifted 2×2 mesh": {"eV": 5.73, "difference_eV": 0.01, "difference_%": 0.2}, "The whole search in PBEsol, on the slab relaxed in it at the same lattice": {"eV": 5.52, "difference_eV": -0.28, "difference_%": -4.9, "between_eV": [5.347, 5.641]}, "The whole search in RPBE, on the slab relaxed in it at the same lattice": {"eV": 5.18, "difference_eV": -0.63, "difference_%": -10.8, "between_eV": [5.032, 5.309]}}, "structure": {"about": "In Å, with atoms counted from 0.", "cell": [[13.158, 0.0, 0.0], [-6.579, 11.395, 0.0], [0.0, 0.0, 26.8]], "symbols": ["Si", "Si", "Si", "Si", "Si", "Si", "Si", "Si", "Si", "N", "N", "N", "N", "N", "N", "N", "N", "N", "N", "N", "N", "Si", "Si", "Si", "Si", "Si", "Si", "Si", "Si", "Si", "N", "N", "N", "N", "N", "N", "N", "N", "N", "N", "N", "N", "H", "H", "H", "H", "H", "H", "H", "H", "H", "H", "H", "H", "H", "H", "H", "H", "H", "H", "Si", "Si", "Si", "Si", "Si", "Si", "Si", "Si", "Si", "N", "N", "N", "N", "N", "N", "N", "N", "N", "N", "N", "N", "Si", "Si", "Si", "Si", "Si", "Si", "Si", "Si", "Si", "N", "N", "N", "N", "N", "N", "N", "N", "N", "N", "N", "N", "Si", "Si", "Si", "Si", "Si", "Si", "Si", "Si", "Si", "N", "N", "N", "N", "N", "N", "N", "N", "N", "N", "N", "N", "H", "H", "H", "H", "H", "H", "N", "N", "N", "H", "H", "N", "N", "N", "H", "H", "N", "N", "N", "H", "H", "Cl", "H", "Cl", "Cl", "H", "H", "H", "H", "H", "Cl", "H", "H", "H", "H", "H", "H", "H", "H", "H", "H", "H", "H", "H"], "positions": [[1.52, 2.207, 3.197], [1.52, 9.804, 3.197], [8.099, 6.006, 3.197], [3.908, 4.011, 3.197], [10.487, 0.212, 3.197], [-2.672, 7.809, 3.197], [1.152, 5.177, 3.197], [7.731, 1.378, 3.197], [7.731, 8.975, 3.197], [2.193, 3.798, 3.197], [8.772, 0.0, 3.197], [-4.386, 7.597, 3.197], [-0.203, 9.989, 3.197], [6.376, 6.19, 3.197], [-0.203, 2.392, 3.197], [4.609, 2.426, 3.197], [4.609, 10.023, 3.197], [-1.97, 6.225, 3.197], [-4.406, 10.375, 3.197], [2.173, 6.577, 3.197], [8.752, 2.779, 3.197], [5.059, 1.591, 4.649], [5.059, 9.188, 4.649], [-1.52, 5.39, 4.649], [-3.908, 11.183, 4.649], [2.672, 7.384, 4.649], [9.251, 3.586, 4.649], [-1.152, 10.017, 4.649], [5.427, 6.218, 4.649], [-1.152, 2.42, 4.649], [4.386, 0.0, 4.649], [4.386, 7.597, 4.649], [-2.193, 3.798, 4.649], [0.203, 5.205, 4.649], [6.782, 1.406, 4.649], [6.782, 9.003, 4.649], [1.97, 1.372, 4.649], [1.97, 8.969, 4.649], [8.549, 5.171, 4.649], [4.406, 4.818, 4.649], [10.985, 1.02, 4.649], [-2.173, 8.617, 4.649], [4.546, 1.866, 2.36], [4.546, 9.463, 2.36], [-2.033, 5.664, 2.36], [-3.89, 10.602, 2.359], [2.69, 6.803, 2.359], [9.268, 3.005, 2.359], [-0.657, 10.323, 2.36], [5.922, 6.525, 2.36], [-0.657, 2.727, 2.36], [1.971, 1.461, 2.0], [1.971, 9.058, 2.0], [8.55, 5.26, 2.0], [4.328, 4.775, 2.0], [10.907, 0.976, 2.0], [-2.251, 8.573, 2.0], [0.28, 5.159, 2.0], [6.859, 1.361, 2.0], [6.859, 8.958, 2.0], [1.508, 2.211, 6.103], [1.511, 9.807, 6.099], [8.087, 6.008, 6.092], [3.91, 3.999, 6.101], [10.496, 0.2, 6.101], [-2.663, 7.802, 6.111], [1.158, 5.187, 6.104], [7.739, 1.385, 6.1], [7.74, 8.988, 6.093], [2.192, 3.8, 6.108], [8.777, 0.004, 6.113], [-4.389, 7.596, 6.13], [-0.217, 9.988, 6.1], [6.363, 6.19, 6.102], [-0.218, 2.388, 6.093], [4.629, 2.418, 6.095], [4.628, 10.011, 6.099], [-1.966, 6.21, 6.106], [-4.404, 10.391, 6.102], [2.173, 6.596, 6.093], [8.755, 2.796, 6.1], [5.076, 1.591, 7.56], [5.065, 9.174, 7.556], [-1.494, 5.384, 7.569], [-3.905, 11.221, 7.554], [2.657, 7.407, 7.552], [9.261, 3.593, 7.556], [-1.164, 10.006, 7.564], [5.397, 6.198, 7.551], [-1.148, 2.398, 7.561], [4.387, 0.006, 7.63], [4.381, 7.593, 7.646], [-2.185, 3.79, 7.655], [0.218, 5.213, 7.558], [6.803, 1.405, 7.568], [6.793, 9.004, 7.557], [1.957, 1.387, 7.554], [1.997, 8.998, 7.544], [8.549, 5.177, 7.555], [4.393, 4.808, 7.548], [11.001, 0.992, 7.558], [-2.202, 8.612, 7.57], [1.551, 2.215, 9.034], [1.524, 9.799, 9.017], [8.098, 6.047, 8.962], [3.895, 4.025, 9.023], [10.496, 0.217, 9.024], [-2.654, 7.829, 9.059], [1.149, 5.165, 9.03], [7.756, 1.341, 9.005], [7.771, 8.967, 8.968], [2.195, 3.806, 9.105], [8.793, -0.013, 9.121], [-4.387, 7.599, 9.169], [-0.152, 9.994, 8.928], [6.415, 6.198, 8.929], [-0.152, 2.378, 8.943], [4.606, 2.485, 8.922], [4.589, 10.024, 8.976], [-2.004, 6.257, 8.951], [-4.425, 10.351, 8.941], [2.14, 6.556, 8.936], [8.763, 2.735, 8.965], [4.032, 9.409, 9.588], [-2.006, 5.712, 9.813], [2.874, 6.554, 9.646], [-0.7, 9.772, 9.771], [5.933, 6.439, 9.794], [-0.507, 3.029, 9.646], [2.089, 1.479, 10.473], [2.098, 9.009, 10.436], [8.407, 5.111, 10.485], [2.506, 2.074, 11.178], [1.769, 8.069, 10.624], [4.261, 4.891, 10.453], [10.885, 1.124, 10.429], [-2.098, 8.627, 10.475], [-4.189, 8.514, 13.436], [-1.642, 7.981, 11.118], [0.248, 5.044, 10.471], [2.315, -3.866, 13.802], [6.793, 9.128, 10.485], [1.387, -4.233, 13.486], [-0.395, 5.709, 10.883], [-2.314, 5.666, 12.34], [7.692, 5.431, 11.182], [6.327, 6.584, 12.342], [6.766, 1.415, 10.829], [5.173, 4.971, 10.884], [4.442, 1.892, 9.731], [7.394, 9.618, 11.202], [2.671, -0.798, 9.783], [0.605, 4.429, 11.191], [2.276, -1.101, 12.476], [1.772, 0.619, 10.902], [3.06, -4.473, 13.365], [6.505, 8.245, 10.961], [2.051, 9.579, 11.274], [5.952, 9.692, 10.256], [3.559, 4.857, 11.183], [2.388, -3.881, 14.816], [9.325, 5.25, 10.98], [8.282, 4.105, 10.279], [-2.773, 9.161, 11.028], [10.358, 0.903, 11.267], [11.847, 1.355, 10.641], [9.565, 2.596, 9.597]], "held_atoms": [0, 1, 2, 3, 4, 5, 6, 7, 8, 9, 10, 11, 12, 13, 14, 15, 16, 17, 18, 19, 20, 21, 22, 23, 24, 25, 26, 27, 28, 29, 30, 31, 32, 33, 34, 35, 36, 37, 38, 39, 40, 41, 42, 43, 44, 45, 46, 47, 48, 49, 50, 51, 52, 53, 54, 55, 56, 57, 58, 59], "kicked_atoms": [140, 137, 142, 155, 160], "direction_of_the_kick": [0, 0, 1], "moves_of_over_0.2_Å_by_the_end_of_the_trial_at_5.961_eV": {"H 137": [-0.01, -0.04, 2.74], "N 140": [-0.02, 0.01, 2.79], "H 142": [0.0, -0.01, 2.82], "H 155": [-0.04, 0.03, 2.77], "H 160": [0.02, 0.04, 2.79]}}, "notes_on_the_results": {"doubts": ["The NH₄ is an ion on the surface, by its Bader charge, and what leaves is taken to be neutral. Unless a proton moves, much of the threshold is the cost of moving an electron."]}, "run_times": ["r²SCAN relaxation in VASP (167 atoms): 584 s on 32 vCPUs (AMD EPYC).", "single point in VASP (r²SCAN), 7 runs (162 to 167 atoms): 153 to 2,161 s each on 32 vCPUs (AMD EPYC, Intel Xeon).", "single points of a free atom or molecule in VASP, in several spin states (r²SCAN), 4 runs (5 atoms): 33 to 58 s each on 16 vCPUs (AMD EPYC, Intel Xeon).", "a leg of a r²SCAN trajectory in VASP, 4 runs (167 atoms): 1,000 to 2,768 s each on 32 vCPUs (AMD EPYC, Intel Xeon).", "PBEsol relaxation in VASP (167 atoms): 1,216 s on 32 vCPUs (AMD EPYC).", "a leg of a PBEsol trajectory in VASP, 4 runs (167 atoms): 673 to 861 s each on 32 vCPUs (AMD EPYC, Intel Xeon).", "single point in VASP (PBEsol), 3 runs (162 atoms): 339 to 442 s each on 32 vCPUs (AMD EPYC, Intel Xeon).", "single points of a free atom or molecule in VASP, in several spin states (PBEsol), 3 runs (5 atoms): 20 to 28 s each on 16 vCPUs (AMD EPYC, Intel Xeon).", "RPBE relaxation in VASP (167 atoms): 1,001 s on 32 vCPUs (AMD EPYC).", "a leg of a RPBE trajectory in VASP, 4 runs (167 atoms): 391 to 1,385 s each on 32 vCPUs (AMD EPYC, Intel Xeon).", "single point in VASP (RPBE), 3 runs (162 atoms): 269 to 636 s each on 32 vCPUs (Intel Xeon).", "single points of a free atom or molecule in VASP, in several spin states (RPBE), 3 runs (5 atoms): 18 to 34 s each on 16 vCPUs (AMD EPYC, Intel Xeon).", "single points in VASP (r²SCAN, r²SCAN+rVV10, PBEsol, RPBE), 2 runs (162 to 167 atoms): 248 to 885 s each on 32 vCPUs (AMD EPYC).", "single points of a free atom or molecule in VASP, in several spin states (r²SCAN, r²SCAN+rVV10, PBEsol, RPBE) (5 atoms): 84 s on 16 vCPUs (AMD EPYC).", "r²SCAN single point in VASP, with Bader's charges by critic2 (167 atoms): 175 s on 32 vCPUs (AMD EPYC).", "single points in VASP (r²SCAN, HSE06), 2 runs (162 to 167 atoms): 720 to 1,974 s each on 32 vCPUs (Intel Xeon).", "single points of a free atom or molecule in VASP, in several spin states (r²SCAN, HSE06) (5 atoms): 91 s on 16 vCPUs (Intel Xeon)."]}